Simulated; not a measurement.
{"formula": "Hf2Pt9Zn", "space_group": "P4/mmm", "property": "electric field gradients and quadrupole couplings", "method": {"name": "r²SCAN", "program": "dft", "known_error": "These runs use's own PAW data, which differ from the ground state's."}, "notes": ["The gradients are for atoms at rest. Vzz is the tensor's principal value of largest size. A coupling is the size of eQVzz/h, for the isotope's tabulated quadrupole moment Q (Stone, IAEA, INDC(NDS)-0833, 2021). A site's number counts its element's sites in the structure's order.", "Spin–orbit coupling is left out, which can move the gradients at and beside Hf and Pt. In our tests it moved some heavy elements' by next to nothing, and Bi's in Bi₂Se₃ by over half."], "caution": "Some of these results are doubtful; see the notes after them.", "values": {"sites": {"Hf": {"Vzz_1e21_V_per_m2": -1.15, "asymmetry": 0.0, "isotope": "177Hf", "quadrupole_coupling_size_MHz": 93.9, "highest_NQR_line_MHz": 20.1}, "Pt1": {"Vzz_1e21_V_per_m2": -2.77, "asymmetry": 0.0, "Vzz_axis": "along c"}, "Pt2": {"Vzz_1e21_V_per_m2": -5.39, "asymmetry": 0.53, "Vzz_axis": "at right angles to c"}, "Pt3": {"Vzz_1e21_V_per_m2": -9.38, "asymmetry": 0.0, "Vzz_axis": "along c"}, "Pt4": {"Vzz_1e21_V_per_m2": -7.91, "asymmetry": 0.08, "Vzz_axis": "at right angles to c"}, "Zn": {"Vzz_1e21_V_per_m2": 0.57, "asymmetry": 0.0, "isotope": "67Zn", "quadrupole_coupling_size_MHz": 1.67, "highest_NQR_line_MHz": 0.5}}}, "structure": {"cell": {"a": 3.98, "c": 11.843}, "sites": [["Hf", "2g", 0, 0, 0.3263], ["Pt", "1c", 0.5, 0.5, 0], ["Pt", "2e", 0, 0.5, 0.5], ["Pt", "2h", 0.5, 0.5, 0.3313], ["Pt", "4i", 0, 0.5, 0.1625], ["Zn", "1a", 0, 0, 0]], "relaxed_in": "r²SCAN", "starting_structure": "a calculated one from the Alexandria database"}, "ground_state": {"method": "r²SCAN", "program": "dft", "energy_above_hull_meV_per_atom": 0, "magnetic_order": "none"}, "notes_on_the_results": {"notes": ["By Löwdin's projections in the DFT code, Pt2's d orbitals hold 8.96 electrons, and dxy + dx²−y² − (dxz + dyz)/2 − dz² is +0.02, with z along the axis of Vzz; Pt3's d orbitals hold 8.96 electrons, and dxy + dx²−y² − (dxz + dyz)/2 − dz² is 0.00, with z along the axis of Vzz; Pt4's d orbitals hold 9.00 electrons, and dxy + dx²−y² − (dxz + dyz)/2 − dz² is +0.06, with z along the axis of Vzz. These counts move charge from anions to cations, so they compare only between sites with like neighbours, and to about 0.03 electron. A positive imbalance makes Vzz more positive, but uneven p orbitals, which aren't counted, often outweigh it.", "The gradient at Pt1, Pt2, Pt3 and Pt4 is what is left of large parts that cancel.", "At Hf and Zn, a coarser mesh of k-points may change the gradient by up to a quarter, or by 0.04 × 10²¹ V/m² where it is small.", "We haven't compared a gradient at Pt1, Pt2, Pt3 and Pt4 with measurement, so the known error doesn't cover it."]}, "run_times": {"this_property": ["r²SCAN single point with electric field gradients (12 atoms, 1,014 k-points): 74 s on 4 vCPUs (Intel Xeon).", "r²SCAN single point with electric field gradients on a coarser k-mesh as a check (12 atoms, 486 k-points): 47 s on 4 vCPUs (Intel Xeon).", "r²SCAN single point (12 atoms, 486 k-points): 56 s on 4 vCPUs (Intel Xeon).", "Together these used 12 vCPU-minutes."]}}